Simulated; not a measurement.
{"formula": "Cs3LiSc2Cl9", "space_group": "P-3m1", "property": "magnetic ground state among collinear orders", "method": {"name": "r²SCAN+rVV10", "program": "dft", "known_error": "On oxides and halides that come out as metals without a U in our tests, it told rightly whether a magnet has a net moment or is an antiferromagnet in 25 of 44, and gave moments to 32 of 38 that have no magnetic order. Its competing phases and elements may have used any of our builds. Put on one zero, their energies agreed within 0.13 meV per atom in nine of ten, but about one magnetic run in fifty ended in another state."}, "notes": ["The moments are spins alone, and a site's is that within a sphere whose radius is about 0.4 of its atom's shortest bond.", "The polarisation is averaged over about 0.1 eV.", "Without a U, r²SCAN+rVV10 can turn an insulating oxide or halide with moments into a metal.", "r²SCAN+rVV10 can give a metal moments that are too large, or that the real one lacks, and can choose the wrong order."], "caution": "Some of these results are doubtful; see the notes after them.", "structure": {"cell": {"a": 7.238, "c": 8.814}, "sites": [["Cs", "1a", 0, 0, 0], ["Cs", "2d", "1/3", "2/3", 0.3413], ["Li", "1b", 0, 0, 0.5], ["Sc", "2d", "1/3", "2/3", 0.8278], ["Cl", "3e", 0.5, 0, 0], ["Cl", "6i", 0.1675, 0.8325, 0.6716]], "relaxed_in": "r²SCAN+rVV10", "starting_structure": "a calculated one from the Alexandria database"}, "values": {"magnetic_order": "ferromagnetic", "kind_of_order_is_decided_in_this_method": false, "net_moment_μB_per_formula_unit": 1.0, "magnetisation_T": 0.029, "site_moments_μB": {"Sc": 0.33}, "spin_polarisation_at_fermi_level_percent": 100, "whole_band_gap_of_the_insulating_spin_eV": 4.63, "list_of_orders": [{"order": "parallel spins", "energy_meV_per_magnetic_atom": 0}, {"order": "spins opposed in none of the Sc–Sc pairs at 5.17 Å and all at 7.13 Å", "energy_meV_per_magnetic_atom": 1.0}, {"order": "spins opposed in 2/3 of the Sc–Sc pairs at 5.17 Å and 1/3 at 7.13 Å", "energy_meV_per_magnetic_atom": 10.5}, {"order": "spins opposed in 2/3 of the Sc–Sc pairs at 5.17 Å and 2/3 at 7.13 Å", "energy_meV_per_magnetic_atom": 11.0}]}, "ground_state": {"method": "r²SCAN+rVV10", "program": "dft", "energy_above_hull_meV_per_atom": 16}, "notes_on_the_results": {"notes": ["By their coarse meshes of k-points, the list's energies can be several meV off.", "The magnetic order is undecided, since the lowest states are too close to rank with confidence. One of them has opposed spins and no net moment, and the values are for another. The pairs that Cl bridges at over 140° are Sc–Cl–Sc at 5.17 Å (180°).", "This is the lowest state found from nine collinear starts. The list's distances and energies, per Sc, are from rougher runs with fewer k-points, on the structure relaxed from parallel spins. With the full k-points, and relaxed only where that promised a gain, the best other state lies 1.2 meV per Sc higher. The list leaves out further states, from +11.6 up.", "The Sc ions lie on a symmetry axis and, by a rough count from the net moment, may have their d level partly filled, and no run started from a Jahn–Teller distortion that alternates from ion to ion. So r²SCAN+rVV10 could have missed a gap that needs such a distortion, or an order of the orbitals or charges.", "It is a half-metal, with its gap in the minority spin."]}}